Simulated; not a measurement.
{"formula": "CoCr2O4", "space_group": "Fd-3m", "property": "relaxed structure and ground state", "method": {"name": "BEEF-vdW", "program": "VASP 6.6.1", "in_general": "The crystal is relaxed with density functional theory in VASP, a plane-wave PAW code, using BEEF-vdW, a nonlocal van der Waals functional that was trained on molecules, solids and surfaces, with spin. DFT starts from a learned potential's guess (PET-MAD or PET-OMat) where that lies near the starting structure, and from the starting structure too where the guess goes far. A few collinear magnetic orders are tried wherever a moment survives, and the relaxation keeps the starting symmetry unless such an order lowers it. All this is at 0 K, for perfectly ordered crystals, without zero-point energy, spin–orbit coupling or a Hubbard U. VASP gives the energies, forces and stresses, and our own optimiser moves the atoms and the cell, with the stress corrected for the finite cutoff."}, "structure": {"origin_choice": 2, "cell": {"a": 8.417}, "sites": [["Co", "8a", 0.125, 0.125, 0.125], ["Cr", "16d", 0.5, 0.5, 0.5], ["O", "32e", 0.2618, 0.2618, 0.2618]], "relaxed_in": "BEEF-vdW", "starting_structure": "a measured one from the Crystallography Open Database", "before_relaxation": {"space_group": "Fd-3m", "origin_choice": 2, "cell": {"a": 8.335}, "sites": [["Co", "8a", 0.125, 0.125, 0.125], ["Cr", "16d", 0.5, 0.5, 0.5], ["O", "32e", 0.261, 0.261, 0.261]]}}, "values": {"volume_Å3_per_atom": 10.65, "density_g_per_cm3": 5.05, "formation_energy_eV_per_atom": -1.729, "band_gap_eV": 0.92, "least_direct_gap_eV": 0.96, "magnetic_order": "ferrimagnetic", "net_spin_moment_μB_per_formula_unit": 3.0, "largest_atomic_spin_moment_μB": 2.42}, "measured": ["Measured at an unlisted temperature: a = 8.335 Å (Polyhedron, 1986; COD 9013147). The relaxed volume is 3.0% larger. In the measured cell, the relaxed fractional coordinates put every atom within 0.02 Å of its measured place."], "notes_on_the_results": {"notes": ["Relaxed CoCr₂O₄: space group Fd-3m, 14 atoms in the primitive cell, 10.65 Å³ per atom, 5.05 g/cm³", "Neighbours: Co has 4 O at 1.99 Å [CoO₄ tetrahedron]. Cr has 6 O at 2.01 Å [CrO₆ octahedron, angles 84 to 96°]. O has 1 Co at 1.99 Å and 3 Cr at 2.01 Å. The shortest Cr–Cr distance is 2.98 Å, Co–Cr 3.49 Å and Co–Co 3.64 Å.", "Formation energy: −1.729 eV per atom, from ferromagnetic hcp Co (space group P6_3/mmc), antiferromagnetic bcc Cr (space group Im-3m) and O₂ molecules.", "Magnetism: ferrimagnetic, with a net moment of 3.00 μB per formula unit (μ₀M = 0.469 T). Spins are parallel out to 2.98 Å, and opposed in all of the Co–Cr pairs at 3.49 Å and in none of the Co–Co pairs at 3.64 Å. The moments within atomic spheres, whose radii are about 0.4 of each atom's shortest bond and so grow with it, are Co −2.31, Cr 2.42, O −0.06 μB.", "This is the lowest state found from 11 collinear starts. On the structure relaxed from parallel spins, rougher runs with fewer k-points give the states these energies in meV per Co or Cr atom, by the share of pairs that are opposed: this order (none of Cr–Cr at 2.99 Å, all of Co–Cr at 3.51 Å and none of Co–Co at 3.66 Å), −109; half of Cr–Cr at 2.99 Å, 3/4 of Co–Cr at 3.51 Å and none of Co–Co at 3.66 Å, −102; 2/3 of Cr–Cr at 2.99 Å, half of Co–Cr at 3.51 Å and half of Co–Co at 3.66 Å, −86; parallel, 0. With each relaxed and with the full k-points, this state lies 112 meV per Co or Cr atom below parallel spins. The list leaves out further states, from −85 up.", "Band gap (BEEF-vdW): 0.92 eV, indirect, from a point near k = (0.81, 0.37, 0.15) to Γ. Both edges belong to the majority spin. The least direct gap within one spin is 0.96 eV, at a point near k = (0.89, 0, 0). Here k is in the reciprocal axes of the conventional cell."]}, "run_times": {"this_calculation": ["VASP, BEEF-vdW single point, 14 runs (14 atoms): from 35 s (3×3×3 k-mesh, spin-polarised, light settings) to 3.9 min (5×5×5 k-mesh, spin-polarised) on 16 vCPUs, summing to 28 min.", "VASP, BEEF-vdW single point, 2 runs (28 atoms, 32 k-points, spin-polarised, light settings): 3.0 to 6.3 min each on 32 vCPUs (AMD EPYC).", "The learned potential PET-OMat, finite-difference Hessian to precondition DFT's relaxation, 3 runs (14 atoms): 5 s each on 4 vCPUs (AMD EPYC), summing to 15 s.", "VASP, BEEF-vdW relaxation, 3 runs (14 atoms, 4×4×4 k-mesh, spin-polarised): from 3.4 min (3 steps) to 8.1 min (4 steps) on 16 vCPUs, summing to 17 min.", "VASP, BEEF-vdW single point with band energies (14 atoms, 5×5×5 k-mesh, bands at 72 k-points, spin-polarised): 6.3 min on 16 vCPUs (Intel Xeon).", "Together these used 19 vCPU-hours."]}}